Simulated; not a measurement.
{"molecule": "Ru(allyl)Cl(CO)3", "what": "How (allyl)tricarbonylchlororuthenium ionises, takes up an electron and breaks into ions, in the gas", "formula": "C6H5ClO3Ru", "ligands": {"allyl": "allyl", "CO": "carbonyl"}, "about": "Each species is calculated as one molecule in vacuum, in its lowest form found. Molecules are chosen to fill series, and some have never been made.", "series": ["The ions of Ru(allyl)(CO)3X, in the gas", "The ions of Ru(allyl)Cl(CO)ₙ, in the gas", "Ions by the loss of allyl from Ru(allyl)(CO)3X, in the gas", "Ions by the loss of allyl from Ru(allyl)Cl(CO)ₙ, in the gas", "Ions by the loss of X from Ru(allyl)(CO)3X, in the gas", "Ions by the loss of Cl from Ru(allyl)Cl(CO)ₙ, in the gas", "Ions by the loss of CO from Ru(allyl)(CO)3X, in the gas", "Ions by the loss of CO from Ru(allyl)Cl(CO)ₙ, in the gas"], "method": {"program": "PySCF 2.15.1, with density fitting. Our own code converges most of its orbitals, by direct minimisation, moves the atoms, and does some of its sums in a faster order.", "structures": "Relaxed in ωB97X-D3(BJ) and def2-TZVP (def2-SVP on C and H past 12 atoms), with core potentials beyond Kr, and with diffuse s and p functions for an anion. Differences of its forces gave the harmonic vibrations. Hirshfeld's charges and spins rest on spherical, spin-restricted Hartree–Fock atoms in their ground configurations, with fractional fillings.", "search": "A neutral's shapes, conformers and spins were searched with the learned potential OrbMol-v2, and then with DFT. Each ion was relaxed in its likely spins, first in def2-SVP, from the neutral's structure, from forms that the potential proposed and, with up to 8 atoms, from stretched and bent ones. It's the lowest form that any start reached, even if its bonds changed. Other isomers weren't searched for, and may lie lower. For Ru(allyl)Cl(CO)3⁻, a low form with other bonds that the search had passed over was then tried in ωB97M-V. Whatever its spin, such a further form is given only if, with the shared terms, it's over 0.05 eV below the first in ωB97M-V, and below it in another functional too.", "energies": "Differences of single points on those structures, with all electrons and scalar relativity (X2C), in x2c-TZVPPall with diffuse s, p and d functions (on H, x2c-TZVPall with a diffuse s). Each electronic state is the lowest found in ωB97X-D3(BJ), and the other methods start from it. Open shells are unrestricted, and so is a singlet where that was found to lower it. The main method is ωB97M-V, whose VV10 term is added after convergence, and B2GP-PLYP is a double hybrid. Each species has the spin that is lowest in ωB97M-V, unless all three other functionals put another lower. PBE0, and r²SCAN more so, tend to spread a hole or an extra electron too widely, which makes such ions too stable. An anion counts only if it holds its electron, in ωB97M-V and at its own structure, since the energy of one that doesn't depends on the basis.", "shared_terms": "Every method's value includes the same spin–orbit shift, from two-component X2C with Boettger's screening, in a split-valence basis, with 30% exact and 70% non-collinear Slater exchange, whose spin part is scaled where a transition metal's spin would otherwise change. In tests that scaling itself lowered a state by up to 0.14 eV (2% of an ionisation energy), and which states had it isn't recorded. The shift can also miss much of a degenerate level's lowering, which matters most in small radicals of heavy metals. Adiabatic values and thresholds are for 0 K, with the same unscaled zero-point energies. Vertical ones have none. An affinity is positive where the anion lies below the neutral.", "neutrals_whose_search_was_refined_in_PBE0-D3(BJ)_in_dft": ["allyl", "CO"]}, "checks_against_measurements": ["On 24 measured vertical ionisation energies of transition metals' compounds (d⁰ and d¹⁰ halides and oxides, metallocenes and two carbonyls), ωB97M-V is off by a mean of 0.22 eV (2.3%), which passes the limit of 5% that was set beforehand, as do its trends. It had no case like this one, so this counts as unchecked.", "On 23 measured adiabatic ionisation energies of transition metals' compounds (small oxides, carbonyls, Cp compounds and three monofluorides), ωB97M-V is off by a mean of 0.22 eV (2.9%), which passes the limit of 5% that was set beforehand, as do its trends. It had no case like this one, so this counts as unchecked.", "On 36 measured adiabatic electron affinities of transition metals' compounds (mostly oxides and carbonyls, with only two halides), ωB97M-V is off by a mean of 0.20 eV (9.8%), which passes the limit of 12% that was set beforehand, as do its trends. It had no case like this one, so this counts as unchecked.", "On 14 measured vertical detachment energies (two thirds of them of metal halides' closed-shell anions), ωB97M-V is off by a mean of 0.13 eV (2.7%), but that is too few to judge. It gave no value for 1 more. Its mean signed error is -2.0%, and its largest is 0.22 eV. Its differences between related molecules are 17% off, and 5 of the 5 that are clearly not zero have the right sign. The other methods' mean errors are PBE0-D3(BJ) 11.1% on 14, r²SCAN-D4 15.0% on 14, B2GP-PLYP-D3(BJ) 5.4% on 14, CCSD(T) 1.2% on 14.", "On 16 measured thresholds of dissociative ionisation (of halomethanes, three hydrides and three carbonyls), ωB97M-V is off by a mean of 0.25 eV (2.1%), which passes the limit of 3% that was set beforehand, as do its trends. It had no case like this one, so this counts as unchecked.", "Vertical affinities and the other thresholds have no check of their own."], "check_of_the_search": "120 of these molecules, of up to 25 atoms, were drawn at random and calculated again from other starts, with twice the search. Of 63 main-group ones, 59 kept their ionisation energies and adiabatic affinity within 0.05 eV (about 0.5% of an ionisation energy), and in 1 a value changed by over 0.2 eV or only one search found the ion. Of 57 with a transition metal, 54 kept their ionisation energies and adiabatic affinity within 0.05 eV (about 0.5% of an ionisation energy), and in none a value changed by over 0.2 eV or only one search found the ion.", "check_in_a_second_code": "Psi4 1.11 repeated ωB97M-V's single points for 56 small molecules drawn at random, from its own first guess and with no search for the electronic state. Of 99 adiabatic ionisation energies and affinities, 88 agree within 0.02 eV (about 0.2% of an ionisation energy, or 1% of an affinity), and 9 differ by over 0.1 eV. In 8 of those Psi4's total energies are the higher, as they would be if it stopped in a higher state. The median difference is 0.3 meV. ", "ionisation": {"vertical_ionisation_energy": {"eV": {"ωB97M-V": 9.23, "PBE0-D3(BJ)": 9.11, "r²SCAN-D4": 9.07, "B2GP-PLYP-D3(BJ)": 9.26}, "agreement": "They agree on its sign, and span 0.19 eV (2% of ωB97M-V's).", "of_which_eV": {"spin–orbit": -0.04}}, "adiabatic_ionisation_energy": {"eV": {"ωB97M-V": 8.42, "PBE0-D3(BJ)": 8.48, "r²SCAN-D4": 8.52, "B2GP-PLYP-D3(BJ)": 8.68}, "agreement": "They agree on its sign, and span 0.26 eV (3% of ωB97M-V's).", "of_which_eV": {"zero-point": -0.02, "spin–orbit": 0.0}}, "the_ion's_relaxation_from_the_neutral's_structure_in_ωB97M-V_eV": -0.82, "the_orbital_that_is_emptied_in_ωB97M-V": {"percent_on": {"Cl 3p": 53, "Ru 4d": 21, "C 2p": 19}, "rms_radius_Å": 1.9, "without_that_electron_it_is_a": "doublet"}}, "attachment": {"adiabatic_electron_affinity": {"the_ion_is": "rearranged", "eV": {"ωB97M-V": 1.05, "PBE0-D3(BJ)": 1.25, "r²SCAN-D4": 1.4, "B2GP-PLYP-D3(BJ)": 1.21}, "agreement": "They agree on its sign, and span 0.35 eV (33% of ωB97M-V's).", "of_which_eV": {"zero-point": 0.12, "spin–orbit": 0.0}}, "anion's_vertical_detachment_energy": {"the_ion_is": "rearranged", "eV": {"ωB97M-V": 2.69, "PBE0-D3(BJ)": 2.73, "r²SCAN-D4": 2.72, "B2GP-PLYP-D3(BJ)": 2.8}, "agreement": "They agree on its sign, and span 0.11 eV (4% of ωB97M-V's).", "of_which_eV": {"spin–orbit": 0.0}}, "the_extra_electron's_orbital_in_the_relaxed_anion_in_ωB97M-V": {"percent_on": {"Ru 4d": 41, "C 2p": 24, "C 2s": 13, "O 2p": 8, "Cl 3p": 6, "beyond the free atoms' filled and partly filled shells": 7}, "rms_radius_Å": 2.0, "without_that_electron_it_is_a": "singlet"}, "notes": ["At the neutral's structure, Ru(allyl)Cl(CO)3⁻ isn't bound in these calculations, so no vertical affinity is given.", "Ru(allyl)Cl(CO)3⁻ has 1 stretched or broken Ru–C bond (3.93 Å).", "A spectrum is unlikely to show the adiabatic value, since that form is so unlike the neutral, and a barrier may lie between them.", "In ωB97M-V a doublet form of Ru(allyl)Cl(CO)3⁻ with the neutral's bonds lies 0.16 eV higher at 0 K, and gives an affinity of 0.89 eV.", "With its dipole of 4.3 D in ωB97M-V, the neutral may hold an electron very weakly at its own structure, farther out than these bases reach."]}, "breaking": {"a_threshold_is": "The least energy that an electron has to bring, for two parts at rest in their lowest forms. An ion can appear later than that, since no barrier or rate of breaking is calculated, and attachment happens only at the molecule's resonances, which aren't calculated either. A negative threshold means that the step gives out energy. To break a bond into neutrals or an ion pair, an electron usually has to excite the molecule first, which can take several eV more than the energy given. Only the breaks that are listed were calculated, and another, such as one within a ligand or the loss of H2 or HX, may need less.", "breaks": [{"parts": [{"species": "RuCl(CO)3", "name": "tricarbonylchlororuthenium", "spins": {"RuCl(CO)3": "doublet", "RuCl(CO)3⁺": "singlet", "RuCl(CO)3⁻": "singlet"}, "in_ωB97M-V_eV": {"adiabatic ionisation energy": 8.06, "adiabatic electron affinity": 2.56}}, {"species": "allyl", "name": "allyl radical", "spins": {"allyl": "doublet", "allyl⁺": "singlet", "allyl⁻": "singlet"}, "in_ωB97M-V_eV": {"adiabatic ionisation energy": 8.01, "adiabatic electron affinity": 0.49}}], "thresholds": [{"bond dissociation energy at 0 K": "Ru(allyl)Cl(CO)3 → RuCl(CO)3 + allyl", "eV": {"ωB97M-V": 2.56, "PBE0-D3(BJ)": 2.49, "r²SCAN-D4": 2.46, "B2GP-PLYP-D3(BJ)": 2.9}, "agreement": "They agree on its sign, and span 0.44 eV (17% of ωB97M-V's).", "of_which_eV": {"zero-point": -0.2, "spin–orbit": -0.01}}, {"dissociative ionisation": "e⁻ + Ru(allyl)Cl(CO)3 → RuCl(CO)3⁺ + allyl + 2 e⁻", "eV": {"ωB97M-V": 10.62, "PBE0-D3(BJ)": 10.51, "r²SCAN-D4": 10.41, "B2GP-PLYP-D3(BJ)": 10.94}, "agreement": "They agree on its sign, and span 0.53 eV (5% of ωB97M-V's).", "of_which_eV": {"zero-point": -0.17, "spin–orbit": 0.0}, "dissociation_energy_of_Ru(allyl)Cl(CO)3⁺_into_these_in_ωB97M-V_eV": 2.19}, {"dissociative ionisation": "e⁻ + Ru(allyl)Cl(CO)3 → RuCl(CO)3 + allyl⁺ + 2 e⁻", "eV": {"ωB97M-V": 10.57, "PBE0-D3(BJ)": 10.67, "r²SCAN-D4": 10.77, "B2GP-PLYP-D3(BJ)": 10.87}, "agreement": "They agree on its sign, and span 0.30 eV (3% of ωB97M-V's).", "of_which_eV": {"zero-point": -0.14, "spin–orbit": -0.01}, "dissociation_energy_of_Ru(allyl)Cl(CO)3⁺_into_these_in_ωB97M-V_eV": 2.15}, {"dissociative attachment": "e⁻ + Ru(allyl)Cl(CO)3 → RuCl(CO)3⁻ + allyl", "eV": {"ωB97M-V": 0.0, "PBE0-D3(BJ)": -0.3, "r²SCAN-D4": -0.52, "B2GP-PLYP-D3(BJ)": -0.34}, "agreement": "They leave its sign open, as one is within 0.05 eV of zero, and span 0.52 eV.", "of_which_eV": {"zero-point": -0.21, "spin–orbit": 0.0}, "dissociation_energy_of_Ru(allyl)Cl(CO)3⁻_into_these_in_ωB97M-V_eV": 1.05}, {"dissociative attachment": "e⁻ + Ru(allyl)Cl(CO)3 → RuCl(CO)3 + allyl⁻", "eV": {"ωB97M-V": 2.07, "PBE0-D3(BJ)": 2.08, "r²SCAN-D4": 2.12, "B2GP-PLYP-D3(BJ)": 2.43}, "agreement": "They agree on its sign, and span 0.36 eV (17% of ωB97M-V's).", "of_which_eV": {"zero-point": -0.28, "spin–orbit": -0.01}, "dissociation_energy_of_Ru(allyl)Cl(CO)3⁻_into_these_in_ωB97M-V_eV": 3.12}, {"ion pair": "e⁻ + Ru(allyl)Cl(CO)3 → RuCl(CO)3⁻ + allyl⁺ + e⁻", "eV": {"ωB97M-V": 8.01, "PBE0-D3(BJ)": 7.89, "r²SCAN-D4": 7.78, "B2GP-PLYP-D3(BJ)": 7.63}, "agreement": "They agree on its sign, and span 0.38 eV (5% of ωB97M-V's).", "of_which_eV": {"zero-point": -0.15, "spin–orbit": 0.0}}]}, {"parts": [{"species": "Ru(allyl)(CO)3", "name": "(allyl)tricarbonylruthenium", "spins": {"Ru(allyl)(CO)3": "doublet", "Ru(allyl)(CO)3⁺": "singlet", "Ru(allyl)(CO)3⁻": "singlet"}, "in_ωB97M-V_eV": {"adiabatic ionisation energy": 6.64, "adiabatic electron affinity": 1.9}}, {"species": "Cl", "name": "chlorine atom", "spins": {"Cl": "doublet", "Cl⁺": "triplet", "Cl⁻": "singlet"}, "in_ωB97M-V_eV": {"adiabatic ionisation energy": 12.99, "adiabatic electron affinity": 3.59}}], "thresholds": [{"bond dissociation energy at 0 K": "Ru(allyl)Cl(CO)3 → Ru(allyl)(CO)3 + Cl", "eV": {"ωB97M-V": 3.53, "PBE0-D3(BJ)": 3.42, "r²SCAN-D4": 3.43, "B2GP-PLYP-D3(BJ)": 3.47}, "agreement": "They agree on its sign, and span 0.11 eV (3% of ωB97M-V's).", "of_which_eV": {"zero-point": -0.1, "spin–orbit": -0.04}}, {"dissociative ionisation": "e⁻ + Ru(allyl)Cl(CO)3 → Ru(allyl)(CO)3⁺ + Cl + 2 e⁻", "eV": {"ωB97M-V": 10.18, "PBE0-D3(BJ)": 10.22, "r²SCAN-D4": 10.34, "B2GP-PLYP-D3(BJ)": 10.32}, "agreement": "They agree on its sign, and span 0.16 eV (2% of ωB97M-V's).", "of_which_eV": {"zero-point": -0.07, "spin–orbit": -0.04}, "dissociation_energy_of_Ru(allyl)Cl(CO)3⁺_into_these_in_ωB97M-V_eV": 1.75}, {"dissociative ionisation": "e⁻ + Ru(allyl)Cl(CO)3 → Ru(allyl)(CO)3 + Cl⁺ + 2 e⁻", "eV": {"ωB97M-V": 16.52, "PBE0-D3(BJ)": 16.39, "r²SCAN-D4": 16.45, "B2GP-PLYP-D3(BJ)": 16.35}, "agreement": "They agree on its sign, and span 0.17 eV (1% of ωB97M-V's).", "of_which_eV": {"zero-point": -0.1, "spin–orbit": -0.01}, "dissociation_energy_of_Ru(allyl)Cl(CO)3⁺_into_these_in_ωB97M-V_eV": 8.1}, {"dissociative attachment": "e⁻ + Ru(allyl)Cl(CO)3 → Ru(allyl)(CO)3⁻ + Cl", "eV": {"ωB97M-V": 1.63, "PBE0-D3(BJ)": 1.39, "r²SCAN-D4": 1.3, "B2GP-PLYP-D3(BJ)": 1.12}, "agreement": "They agree on its sign, and span 0.51 eV (31% of ωB97M-V's).", "of_which_eV": {"zero-point": -0.14, "spin–orbit": -0.04}, "dissociation_energy_of_Ru(allyl)Cl(CO)3⁻_into_these_in_ωB97M-V_eV": 2.68}, {"dissociative attachment": "e⁻ + Ru(allyl)Cl(CO)3 → Ru(allyl)(CO)3 + Cl⁻", "eV": {"ωB97M-V": -0.05, "PBE0-D3(BJ)": -0.1, "r²SCAN-D4": -0.15, "B2GP-PLYP-D3(BJ)": -0.04}, "agreement": "They leave its sign open, as one is within 0.05 eV of zero, and span 0.11 eV.", "of_which_eV": {"zero-point": -0.1, "spin–orbit": 0.0}, "dissociation_energy_of_Ru(allyl)Cl(CO)3⁻_into_these_in_ωB97M-V_eV": 1.0}, {"ion pair": "e⁻ + Ru(allyl)Cl(CO)3 → Ru(allyl)(CO)3⁺ + Cl⁻ + e⁻", "eV": {"ωB97M-V": 6.59, "PBE0-D3(BJ)": 6.7, "r²SCAN-D4": 6.77, "B2GP-PLYP-D3(BJ)": 6.81}, "agreement": "They agree on its sign, and span 0.22 eV (3% of ωB97M-V's).", "of_which_eV": {"zero-point": -0.07, "spin–orbit": 0.0}}]}, {"parts": [{"species": "Ru(allyl)Cl(CO)2", "name": "(allyl)dicarbonylchlororuthenium", "spins": {"Ru(allyl)Cl(CO)2": "singlet", "Ru(allyl)Cl(CO)2⁺": "doublet", "Ru(allyl)Cl(CO)2⁻": "doublet"}, "in_ωB97M-V_eV": {"adiabatic ionisation energy": 8.17, "adiabatic electron affinity": 1.96}}, {"species": "CO", "name": "carbon monoxide", "spins": {"CO": "singlet", "CO⁺": "doublet"}, "in_ωB97M-V_eV": {"adiabatic ionisation energy": 14.21}, "notes": ["No form of CO⁻ was found that holds its electron and lies less than 1 eV above CO, in ωB97X-D3(BJ) and without zero-point energy."]}], "thresholds": [{"bond dissociation energy at 0 K": "Ru(allyl)Cl(CO)3 → Ru(allyl)Cl(CO)2 + CO", "eV": {"ωB97M-V": 1.46, "PBE0-D3(BJ)": 1.62, "r²SCAN-D4": 1.63, "B2GP-PLYP-D3(BJ)": 1.61}, "agreement": "They agree on its sign, and span 0.17 eV (12% of ωB97M-V's).", "of_which_eV": {"zero-point": -0.11, "spin–orbit": 0.0}}, {"dissociative ionisation": "e⁻ + Ru(allyl)Cl(CO)3 → Ru(allyl)Cl(CO)2⁺ + CO + 2 e⁻", "eV": {"ωB97M-V": 9.63, "PBE0-D3(BJ)": 9.77, "r²SCAN-D4": 9.79, "B2GP-PLYP-D3(BJ)": 10.0}, "agreement": "They agree on its sign, and span 0.37 eV (4% of ωB97M-V's).", "of_which_eV": {"zero-point": -0.13, "spin–orbit": -0.01}, "dissociation_energy_of_Ru(allyl)Cl(CO)3⁺_into_these_in_ωB97M-V_eV": 1.2}, {"dissociative ionisation": "e⁻ + Ru(allyl)Cl(CO)3 → Ru(allyl)Cl(CO)2 + CO⁺ + 2 e⁻", "eV": {"ωB97M-V": 15.67, "PBE0-D3(BJ)": 15.6, "r²SCAN-D4": 15.46, "B2GP-PLYP-D3(BJ)": 15.64}, "agreement": "They agree on its sign, and span 0.21 eV (1% of ωB97M-V's).", "of_which_eV": {"zero-point": -0.1, "spin–orbit": 0.0}, "dissociation_energy_of_Ru(allyl)Cl(CO)3⁺_into_these_in_ωB97M-V_eV": 7.25}, {"dissociative attachment": "e⁻ + Ru(allyl)Cl(CO)3 → Ru(allyl)Cl(CO)2⁻ + CO", "eV": {"ωB97M-V": -0.5, "PBE0-D3(BJ)": -0.39, "r²SCAN-D4": -0.46, "B2GP-PLYP-D3(BJ)": -0.41}, "agreement": "They agree on its sign, and span 0.11 eV (22% of ωB97M-V's).", "of_which_eV": {"zero-point": -0.17, "spin–orbit": 0.0}, "dissociation_energy_of_Ru(allyl)Cl(CO)3⁻_into_these_in_ωB97M-V_eV": 0.55}, {"ion pair": "e⁻ + Ru(allyl)Cl(CO)3 → Ru(allyl)Cl(CO)2⁻ + CO⁺ + e⁻", "eV": {"ωB97M-V": 13.71, "PBE0-D3(BJ)": 13.59, "r²SCAN-D4": 13.38, "B2GP-PLYP-D3(BJ)": 13.61}, "agreement": "They agree on its sign, and span 0.33 eV (2% of ωB97M-V's).", "of_which_eV": {"zero-point": -0.17, "spin–orbit": 0.0}}]}], "notes": ["In ωB97M-V the lowest dissociative ionisation here is e⁻ + Ru(allyl)Cl(CO)3 → Ru(allyl)Cl(CO)2⁺ + CO + 2 e⁻, at 9.63 eV. It's the lowest in the other methods too.", "In ωB97M-V the lowest dissociative attachment here is e⁻ + Ru(allyl)Cl(CO)3 → Ru(allyl)Cl(CO)2⁻ + CO, at -0.50 eV. Another is lower in r²SCAN-D4."]}, "structures": [{"species": "Ru(allyl)Cl(CO)3", "spin": "singlet", "spins_relaxed": ["singlet", "triplet", "quintet"], "starts_relaxed": {"by the learned potential": 38, "by DFT": 6}, "in_ωB97X-D3(BJ)": {"parts": [{"part": "Ru", "count": 1, "Hirshfeld_charge_e": 0.33}, {"part": "allyl", "count": 1, "distances_Å": {"Ru–C": [2.213, 2.223, 2.224]}, "Hirshfeld_charge_e": -0.03}, {"part": "Cl", "count": 1, "distances_Å": {"Ru–Cl": 2.422}, "Hirshfeld_charge_e": -0.35}, {"part": "CO", "count": 2, "distances_Å": {"Ru–C": 1.943}, "Hirshfeld_charge_e": 0.03}, {"part": "CO", "count": 1, "distances_Å": {"Ru–C": 1.883}, "Hirshfeld_charge_e": -0.02}], "angles_degrees": {"C–Ru–C": [94, 99], "C–Ru–Cl": [84, 176], "C–Ru–allyl": [94, 130], "Cl–Ru–allyl": [90]}, "zero_point_energy_eV": 2.727, "atoms_Å": "Ru 0.000 0.000 0.000; C -0.976 1.962 -0.381; C 0.424 2.109 -0.517; C 1.196 1.282 -1.367; H -1.589 1.705 -1.248; H -1.471 2.521 0.417; H 0.954 2.679 0.257; H 0.797 0.959 -2.331; H 2.284 1.344 -1.286; Cl -1.139 -0.717 -2.014; C -1.534 -0.794 0.889; O -2.460 -1.242 1.367; C 0.868 0.427 1.615; O 1.391 0.668 2.601; C 1.057 -1.603 -0.291; O 1.671 -2.531 -0.512"}}, {"species": "Ru(allyl)Cl(CO)3⁺", "spin": "doublet", "⟨S²⟩_in_ωB97M-V": 0.76, "starts_relaxed": {"by the learned potential": 33, "by DFT": 3}, "in_ωB97X-D3(BJ)": {"parts": [{"part": "Ru", "count": 1, "Hirshfeld_charge_e": 0.4, "Hirshfeld_spin": 0.55}, {"part": "allyl", "count": 1, "distances_Å": {"Ru–C": [2.227, 2.249, 2.275]}, "Hirshfeld_charge_e": 0.27, "Hirshfeld_spin": 0.12}, {"part": "Cl", "count": 1, "distances_Å": {"Ru–Cl": 2.268}, "Hirshfeld_charge_e": -0.14, "Hirshfeld_spin": 0.27}, {"part": "CO", "count": 1, "distances_Å": {"Ru–C": 1.987}, "Hirshfeld_charge_e": 0.15, "Hirshfeld_spin": 0.0}, {"part": "CO", "count": 1, "distances_Å": {"Ru–C": 1.991}, "Hirshfeld_charge_e": 0.16, "Hirshfeld_spin": 0.06}, {"part": "CO", "count": 1, "distances_Å": {"Ru–C": 1.997}, "Hirshfeld_charge_e": 0.16, "Hirshfeld_spin": 0.0}], "angles_degrees": {"C–Ru–C": [91, 92, 171], "C–Ru–Cl": [85, 105], "C–Ru–allyl": [93, 94, 116], "Cl–Ru–allyl": [140]}, "zero_point_energy_eV": 2.704, "atoms_Å": "Ru 0.000 0.000 0.000; C -1.654 -1.523 -0.060; C -1.836 -0.594 -1.111; C -1.974 0.777 -0.822; H -1.350 -2.547 -0.298; H -2.191 -1.400 0.885; H -1.639 -0.904 -2.143; H -2.528 1.101 0.064; H -1.954 1.491 -1.650; Cl 1.728 -0.969 1.104; C 0.901 -0.639 -1.651; O 1.461 -1.020 -2.549; C 0.601 1.869 -0.333; O 0.912 2.934 -0.522; C -0.674 0.470 1.820; O -1.003 0.710 2.867"}}, {"species": "Ru(allyl)Cl(CO)3⁻", "spin": "doublet", "⟨S²⟩_in_ωB97M-V": 0.76, "starts_relaxed": {"by the learned potential": 28, "by DFT": 3}, "in_ωB97X-D3(BJ)": {"parts": [{"part": "Ru", "count": 1, "Hirshfeld_charge_e": 0.26, "Hirshfeld_spin": 0.57}, {"part": "allyl", "count": 1, "distances_Å": {"Ru–C": [2.163, 2.943, 3.933]}, "Hirshfeld_charge_e": -0.39, "Hirshfeld_spin": 0.06}, {"part": "Cl", "count": 1, "distances_Å": {"Ru–Cl": 2.445}, "Hirshfeld_charge_e": -0.43, "Hirshfeld_spin": 0.06}, {"part": "CO", "count": 1, "distances_Å": {"Ru–C": 1.935}, "Hirshfeld_charge_e": -0.14, "Hirshfeld_spin": 0.07}, {"part": "CO", "count": 1, "distances_Å": {"Ru–C": 1.891}, "Hirshfeld_charge_e": -0.15, "Hirshfeld_spin": 0.12}, {"part": "CO", "count": 1, "distances_Å": {"Ru–C": 1.865}, "Hirshfeld_charge_e": -0.16, "Hirshfeld_spin": 0.13}], "angles_degrees": {"C–Ru–C": [96, 97, 98], "C–Ru–Cl": [88, 107, 155], "C–Ru–allyl": [76, 114, 148], "Cl–Ru–allyl": [88]}, "zero_point_energy_eV": 2.61, "atoms_Å": "Ru 0.000 0.000 0.000; C 0.825 1.209 -3.651; C 0.135 1.496 -2.530; C 0.687 1.686 -1.168; H 1.918 1.116 -3.641; H 0.317 1.032 -4.606; H -0.960 1.561 -2.595; H 1.783 1.811 -1.192; H 0.228 2.560 -0.681; Cl -2.156 1.150 0.093; C -0.862 -1.512 0.845; O -1.371 -2.406 1.355; C 1.011 0.578 1.490; O 1.754 0.821 2.339; C 1.358 -0.977 -0.823; O 2.254 -1.537 -1.293"}}], "run_times": ["search over shapes, conformers and spins, with the learned potential OrbMol-v2, 4 runs (8 to 16 atoms): 23 to 112 s each on 4 vCPUs (AMD EPYC, Intel Xeon).", "ωB97X-D3(BJ) relaxations of a neutral species, with its vibrations, and its single points in four functionals and with spin–orbit coupling, and its ions at that structure, its Hartree–Fock orbitals and its dipole in small fields, in PySCF (16 atoms): 1,835 s on 16 vCPUs (AMD EPYC).", "search over the ions' shapes, conformers and spins, with the learned potential OrbMol-v2, 5 runs (8 to 16 atoms): 38 to 197 s each on 4 vCPUs (AMD EPYC, Intel Xeon).", "ωB97X-D3(BJ) relaxations of a cation, with its vibrations, and its single points in four functionals and with spin–orbit coupling, in PySCF (16 atoms): 1,792 s on 16 vCPUs (AMD EPYC).", "ωB97X-D3(BJ) relaxations of an anion, with its vibrations, and its single points in four functionals and with spin–orbit coupling, in PySCF (16 atoms): 1,951 s on 16 vCPUs (Intel Xeon).", "ωB97X-D3(BJ) relaxations of an anion, with its vibrations, and its single points in four functionals and with spin–orbit coupling, in PySCF, 4 runs (8 to 16 atoms): 1,400 to 2,747 s each on 8 vCPUs (AMD EPYC, Intel Xeon).", "ωB97X-D3(BJ) relaxations of a neutral species, with its vibrations, and its single points in four functionals and with spin–orbit coupling, and its ions at that structure, its Hartree–Fock orbitals and its dipole in small fields, in PySCF, 3 runs (8 to 15 atoms): 2,478 to 2,791 s each on 8 vCPUs (AMD EPYC).", "ωB97X-D3(BJ) relaxations of a cation, with its vibrations, and its single points in four functionals and with spin–orbit coupling, in PySCF, 3 runs (8 to 15 atoms): 1,006 to 1,978 s each on 8 vCPUs (AMD EPYC).", "ωB97X-D3(BJ) relaxations of a neutral species, with its vibrations, and its single points in four functionals and with spin–orbit coupling, and its ions at that structure, its Hartree–Fock orbitals and its dipole in small fields, in PySCF, 3 runs (1 to 8 atoms): 20 to 275 s each on 4 vCPUs (AMD EPYC).", "ωB97X-D3(BJ) relaxations of a cation, with its vibrations, and its single points in four functionals and with spin–orbit coupling, in PySCF, 3 runs (1 to 8 atoms): 14 to 130 s each on 4 vCPUs (AMD EPYC).", "ωB97X-D3(BJ) relaxations of an anion, with its vibrations, and its single points in four functionals and with spin–orbit coupling, in PySCF, 2 runs (1 to 8 atoms): 13 to 205 s each on 4 vCPUs (AMD EPYC).", "ωB97X-D3(BJ) relaxations of an anion, in PySCF (2 atoms): 14 s on 4 vCPUs (AMD EPYC)."]}